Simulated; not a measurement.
{"material": "Zr on N-terminated diamond(111)", "family": "contacts to diamond", "design": {"semiconductor": "diamond", "face": "(111)", "contact": "Zr", "termination": "N"}, "name": "Zr on N-terminated diamond(111)", "semiconductor": "diamond", "semiconductor_face": "(111)", "contact": "Zr", "contact_structure": "hcp", "contact_space_group": "P6_3/mmc", "spin": "none, so any magnetic order is left out", "terminating_element": "N", "segregated_element": null, "method": "Periodic cells of alternating semiconductor and contact, each with two interfaces and its own orientation of the contact, which takes the strain. The learned potential PET-MAD chose each cell's endings and arrangement. Our DFT code then relaxed all but the semiconductor's middle in r²SCAN (PAW, 480 eV). A barrier joins r²SCAN's Fermi level to the bulk's HSE06 band edges through the electrostatic potential in that middle, with spin–orbit coupling in the valence edge. It and the interface energy are means of the cell's two interfaces. The interface energy is against the bulk semiconductor and the strained contact, whose strain energy is the learned potential's, at the chemical potentials given, which are in the middle of any range that is left free, and against the pure element for any added atoms. That with no reservoir has each cell at the potentials that favour it least, of those that the two crystals allow. A relaxation has settled once its forces are under 0.12 eV/Å and the next step promises under 0.03 eV, or once they are under 0.35 eV/Å and two steps have gained under 0.03 eV.", "check_against_measurements": {"summary": "This method failed its comparison with measurements on such contacts. Against published hole barriers of 38 contacts on bare or terminated diamond, it was 0.62 eV off (root mean square), and 0.31 eV too high on average. The difference between two contacts or terminations was 0.66 eV off, which ties with the 0.67 eV of predicting none. Compounds and interface energies are unchecked. That comparison came before terminated faces were made to keep their order, and a rerun of most of those cases was no better. The calculated gap is 5.30 eV, against a measured 5.47 (as quoted by Baumann and Nemanich, Journal of Applied Physics 83, 2072, 1998). So these values are this method's, and aren't known to be a real contact's.", "properties": {}}, "notes": ["with one cell, the barrier is that of the arrangement found, and another search could give a different one", "every interface is clean and at 0 K; the search lets the outer 3 to 4 Å of each crystal mix, which for a reactive metal can take up most or all of the contact, as that may be only 11 Å thick", "the search is short and can miss the lowest arrangement, and the barriers have no image lowering or band bending", "the k-mesh is shifted to leave out the zone's centre, so states at a band's very edge aren't sampled; a negative barrier means that the Fermi level lies in the band, and its size is rough", "VASP supplied the band edges' small steps from the k-mesh to the true extrema, and the spin–orbit shift", "each face has one terminating atom for each of its outer atoms, and the search favoured arrangements that keep that layer on it under the contact"], "caution": "Some of these results are doubtful; see the notes after them.", "electron_barrier_eV": 3.8, "hole_barrier_eV": 1.5, "hse06_band_gap_eV": 5.3, "interface_energy_J_per_m2": 0.78, "interface_energy_with_no_reservoir_J_per_m2": 0.78, "values_are": "means over the cells", "cells_without_a_result": 0, "barrier_standard_error_eV": 0.17, "barrier_standard_error_is": "from the 0.17 eV by which such a contact's cells usually scatter", "chemical_potentials_against_the_elements_eV": {"C": 0.0, "Zr": 0.0}, "cells": [{"contact_face": "(0001)", "contact_strains_percent": [2.7, 2.7], "area_angstrom2": 38.4, "formula": "C140N14Zr28", "electron_barrier_eV": 3.8, "hole_barrier_eV": 1.5, "interface_energy_J_per_m2": 0.78, "rough_electron_barriers_at_the_semiconductors_upper_and_lower_faces_from_the_field_in_its_middle_eV": [3.86, 3.74], "k_mesh": [6, 6, 1], "largest_force_eV_per_angstrom": 0.183, "relaxation_settled": true, "thickest_mixed_layer_angstrom": 0.0, "contact_atoms": 28, "contact_atoms_over_3.6_angstrom_from_the_semiconductors": 20, "structure_from_the_learned_potential": {"lattice_angstrom": [[-1.259, 6.541, 0.0], [-5.035, -4.361, 0.0], [-1.88, -0.215, 40.261]], "species": ["Zr", "Zr", "Zr", "Zr", "Zr", "Zr", "Zr", "Zr", "N", "N", "N", "N", "N", "N", "N", "C", "C", "C", "C", "C", "C", "C", "C", "C", "C", "C", "C", "C", "C", "C", "C", "C", "C", "C", "C", "C", "C", "C", "C", "C", "C", "C", "C", "C", "C", "C", "C", "C", "C", "C", "C", "C", "C", "C", "C", "C", "C", "C", "C", "C", "C", "C", "C", "C", "C", "C", "C", "C", "C", "C", "C", "C", "C", "C", "C", "C", "C", "C", "C", "C", "C", "C", "C", "C", "C", "C", "C", "C", "C", "C", "C", "C", "C", "C", "C", "C", "C", "C", "C", "C", "C", "C", "C", "C", "C", "C", "C", "C", "C", "C", "C", "C", "C", "C", "C", "C", "C", "C", "C", "C", "C", "C", "C", "C", "C", "C", "C", "C", "C", "C", "C", "C", "C", "C", "C", "C", "C", "C", "C", "C", "C", "C", "C", "C", "C", "C", "C", "C", "C", "C", "C", "C", "C", "C", "C", "N", "N", "N", "N", "N", "N", "N", "Zr", "Zr", "Zr", "Zr", "Zr", "Zr", "Zr", "Zr", "Zr", "Zr", "Zr", "Zr", "Zr", "Zr", "Zr", "Zr", "Zr", "Zr", "Zr", "Zr"], "cartesian_positions_angstrom": [[-4.073, 3.708, -16.104], [-0.786, 2.62, -16.144], [-1.593, 5.718, -16.044], [-3.448, 0.527, -16.008], [-4.744, -3.343, -13.606], [-2.555, 2.505, -13.601], [-2.261, -0.967, -13.441], [-5.099, 0.402, -12.888], [-4.863, -1.592, -12.503], [-1.021, 2.176, -12.078], [-3.714, -2.198, -12.024], [-2.197, 4.718, -11.963], [-1.541, 6.058, -11.977], [-2.971, 0.448, -11.976], [-3.654, 1.732, -11.934], [-3.751, -2.192, -10.547], [-2.475, 4.41, -10.531], [-1.199, 2.191, -10.576], [-0.069, -0.07, -10.528], [-3.77, 2.126, -10.524], [-2.608, 0.082, -10.522], [-5.038, 0.035, -10.465], [-5.046, 2.881, -10.092], [-2.508, 2.914, -10.096], [-2.519, -1.428, -10.067], [-1.286, 0.738, -10.042], [-5.014, -1.43, -10.028], [-1.247, 5.072, -9.928], [-3.82, 0.73, -9.909], [-5.046, 2.894, -8.501], [-2.507, 2.912, -8.506], [-2.52, -1.437, -8.489], [-5.028, -1.455, -8.478], [-1.27, 0.738, -8.476], [-1.259, 5.088, -8.428], [-3.784, 0.736, -8.423], [-3.778, 3.635, -7.993], [-5.036, -2.906, -7.971], [-1.258, 3.629, -7.952], [-1.263, -0.722, -7.955], [-2.521, 1.465, -7.951], [-3.778, -0.722, -7.948], [-5.038, 1.459, -7.933], [-1.265, 3.622, -6.411], [-3.783, 3.629, -6.428], [-2.51, 1.461, -6.414], [-1.269, -0.722, -6.414], [-3.777, -0.735, -6.412], [-5.034, -2.917, -6.421], [-5.041, 1.46, -6.407], [-2.527, 4.358, -5.913], [-5.041, -0.003, -5.905], [-3.776, 2.179, -5.905], [-2.521, 0.004, -5.901], [-1.255, 2.174, -5.903], [-0.005, -0.001, -5.895], [-3.78, -2.186, -5.906], [-3.775, 2.18, -4.364], [-2.514, 4.356, -4.369], [-5.036, -4.367, -4.358], [-2.521, 0.002, -4.365], [-5.036, -0.004, -4.363], [-3.772, -2.186, -4.365], [-1.256, 2.18, -4.37], [-5.033, -1.461, -3.854], [-1.259, 5.084, -3.85], [-3.777, 0.726, -3.85], [-5.035, 2.905, -3.853], [-1.258, 0.727, -3.855], [-2.515, 2.903, -3.854], [-2.514, -1.454, -3.856], [-5.036, -1.454, -2.313], [-1.259, 5.088, -2.313], [-3.777, 0.727, -2.313], [-5.036, 2.907, -2.313], [-1.259, 0.727, -2.313], [-2.518, 2.907, -2.313], [-2.518, -1.454, -2.313], [-3.777, -0.727, -1.799], [-5.036, 1.454, -1.799], [-2.518, 1.454, -1.799], [-3.777, 3.634, -1.799], [-5.036, -2.907, -1.799], [-1.259, 3.634, -1.799], [-1.259, -0.727, -1.799], [-3.777, -0.727, -0.257], [-5.036, 1.454, -0.257], [-2.518, 1.454, -0.257], [-3.777, 3.634, -0.257], [-5.036, -2.907, -0.257], [-1.259, 3.634, -0.257], [-1.259, -0.727, -0.257], [-2.518, 0.0, 0.257], [-3.777, 2.18, 0.257], [-1.259, 2.18, 0.257], [-2.518, 4.361, 0.257], [-3.777, -2.18, 0.257], [-5.036, 0.0, 0.257], [-1.259, 6.541, 0.257], [-2.518, 0.0, 1.799], [-3.777, 2.18, 1.799], [-1.259, 2.18, 1.799], [-2.518, 4.361, 1.799], [-3.777, -2.18, 1.799], [-5.036, 0.0, 1.799], [-1.259, 6.541, 1.799], [-1.259, 0.727, 2.313], [-2.518, 2.907, 2.313], [-5.036, -1.454, 2.313], [-1.259, 5.088, 2.313], [-2.518, -1.454, 2.313], [-3.777, 0.727, 2.313], [-5.036, 2.907, 2.313], [-1.26, 0.724, 3.849], [-2.515, 2.905, 3.854], [-5.036, -1.451, 3.852], [-1.261, 5.096, 3.861], [-2.518, -1.453, 3.853], [-3.783, 0.735, 3.85], [-5.031, 2.908, 3.853], [-3.765, 3.629, 4.361], [-5.038, -2.913, 4.353], [-1.256, 3.643, 4.362], [-1.263, -0.724, 4.368], [-3.777, -0.715, 4.352], [-2.521, 1.447, 4.366], [-5.037, 1.46, 4.376], [-3.77, 3.632, 5.897], [-5.043, -2.903, 5.881], [-3.78, -0.719, 5.882], [-1.246, 3.639, 5.91], [-1.257, -0.724, 5.914], [-5.033, 1.457, 5.931], [-2.52, 1.452, 5.913], [-3.778, -2.169, 6.344], [-1.27, 2.183, 6.402], [-2.506, 4.361, 6.425], [-6.291, 2.192, 6.421], [-3.772, 2.176, 6.442], [-2.529, -0.007, 6.42], [-5.021, 0.002, 6.442], [-3.778, -2.163, 7.811], [-1.279, 2.153, 7.93], [-2.512, 4.358, 7.977], [-0.006, 0.036, 7.996], [-2.507, -0.014, 7.994], [-5.024, -0.015, 8.027], [-3.764, 2.187, 8.027], [-5.02, 2.999, 8.402], [-5.047, -1.534, 8.429], [-1.283, 0.729, 8.447], [-2.54, -1.495, 8.44], [-1.236, 5.114, 8.492], [-2.502, 2.909, 8.525], [-3.746, 0.689, 8.572], [-3.766, -2.878, 9.828], [-4.961, -2.046, 9.837], [-2.744, -1.837, 9.865], [-1.084, 5.15, 9.945], [-2.464, 2.832, 9.976], [-3.582, 0.581, 10.06], [-0.464, -0.423, 10.638], [-1.61, 1.197, 10.883], [-4.71, 1.971, 11.242], [-4.024, -0.96, 11.444], [-2.375, 4.274, 11.448], [-2.804, 2.278, 13.952], [-4.6, -2.999, 13.998], [-5.336, 0.22, 14.062], [-2.188, -0.832, 14.066], [-4.056, -1.213, 16.565], [-1.492, 0.948, 16.494], [-4.673, 2.055, 16.526], [-2.19, 4.194, 16.538], [-5.312, 0.244, 19.109], [-2.768, 2.386, 19.064], [-4.671, -3.048, 19.093], [-2.163, -0.886, 19.101], [-4.08, -1.205, 21.658], [-1.531, 0.893, 21.619], [-4.631, 2.069, 21.639], [-2.129, 4.224, 21.669]]}, "structure_relaxed_in_r2scan": {"lattice_angstrom": [[-1.259, 6.541, 0.0], [-5.035, -4.361, 0.0], [-1.948, -0.191, 40.281]], "species": ["Zr", "Zr", "Zr", "Zr", "Zr", "Zr", "Zr", "Zr", "N", "N", "N", "N", "N", "N", "N", "C", "C", "C", "C", "C", "C", "C", "C", "C", "C", "C", "C", "C", "C", "C", "C", "C", "C", "C", "C", "C", "C", "C", "C", "C", "C", "C", "C", "C", "C", "C", "C", "C", "C", "C", "C", "C", "C", "C", "C", "C", "C", "C", "C", "C", "C", "C", "C", "C", "C", "C", "C", "C", "C", "C", "C", "C", "C", "C", "C", "C", "C", "C", "C", "C", "C", "C", "C", "C", "C", "C", "C", "C", "C", "C", "C", "C", "C", "C", "C", "C", "C", "C", "C", "C", "C", "C", "C", "C", "C", "C", "C", "C", "C", "C", "C", "C", "C", "C", "C", "C", "C", "C", "C", "C", "C", "C", "C", "C", "C", "C", "C", "C", "C", "C", "C", "C", "C", "C", "C", "C", "C", "C", "C", "C", "C", "C", "C", "C", "C", "C", "C", "C", "C", "C", "C", "C", "C", "C", "C", "N", "N", "N", "N", "N", "N", "N", "Zr", "Zr", "Zr", "Zr", "Zr", "Zr", "Zr", "Zr", "Zr", "Zr", "Zr", "Zr", "Zr", "Zr", "Zr", "Zr", "Zr", "Zr", "Zr", "Zr"], "cartesian_positions_angstrom": [[-4.089, 3.69, -16.149], [-0.828, 2.628, -16.122], [-1.595, 5.729, -16.143], [-3.406, 0.438, -15.975], [-4.848, -3.234, -13.698], [-2.558, 2.562, -13.615], [-2.27, -0.97, -13.448], [-5.059, 0.429, -12.858], [-4.88, -1.572, -12.486], [-1.047, 2.194, -12.071], [-3.723, -2.205, -12.028], [-2.217, 4.705, -11.984], [-1.51, 6.084, -12.006], [-2.942, 0.407, -11.952], [-3.596, 1.726, -11.937], [-3.755, -2.198, -10.565], [-2.477, 4.411, -10.55], [-1.207, 2.182, -10.584], [-0.066, -0.068, -10.561], [-3.755, 2.122, -10.531], [-2.602, 0.065, -10.524], [-5.043, 0.027, -10.477], [-5.045, 2.873, -10.106], [-2.497, 2.913, -10.095], [-2.521, -1.434, -10.07], [-1.28, 0.731, -10.056], [-5.017, -1.439, -10.027], [-1.249, 5.075, -9.944], [-3.813, 0.723, -9.913], [-5.038, 2.891, -8.512], [-2.509, 2.914, -8.511], [-2.517, -1.441, -8.499], [-5.032, -1.462, -8.479], [-1.264, 0.729, -8.493], [-1.264, 5.09, -8.442], [-3.783, 0.73, -8.426], [-3.776, 3.636, -8.004], [-5.033, -2.915, -7.983], [-1.259, 3.629, -7.963], [-1.263, -0.722, -7.96], [-2.514, 1.461, -7.965], [-3.776, -0.732, -7.956], [-5.041, 1.458, -7.941], [-1.256, 3.628, -6.423], [-3.774, 3.63, -6.441], [-2.51, 1.458, -6.423], [-1.263, -0.724, -6.42], [-3.775, -0.735, -6.42], [-5.031, -2.914, -6.431], [-5.034, 1.459, -6.414], [-2.517, 4.358, -5.918], [-5.033, -0.001, -5.909], [-3.771, 2.181, -5.91], [-2.518, -0.0, -5.908], [-1.253, 2.178, -5.909], [0.002, -0.001, -5.905], [-3.772, -2.187, -5.914], [-3.774, 2.179, -4.368], [-2.519, 4.357, -4.372], [-5.037, -4.364, -4.366], [-2.517, -0.002, -4.368], [-5.035, -0.004, -4.368], [-3.775, -2.188, -4.369], [-1.255, 2.178, -4.368], [-5.032, -1.458, -3.854], [-1.259, 5.083, -3.855], [-3.774, 0.724, -3.854], [-5.034, 2.902, -3.854], [-1.258, 0.724, -3.853], [-2.515, 2.904, -3.855], [-2.517, -1.458, -3.856], [-5.036, -1.454, -2.313], [-1.259, 5.088, -2.313], [-3.777, 0.727, -2.313], [-5.036, 2.907, -2.313], [-1.259, 0.727, -2.313], [-2.518, 2.907, -2.313], [-2.518, -1.454, -2.313], [-3.777, -0.727, -1.799], [-5.036, 1.454, -1.799], [-2.518, 1.454, -1.799], [-3.777, 3.634, -1.799], [-5.036, -2.907, -1.799], [-1.259, 3.634, -1.799], [-1.259, -0.727, -1.799], [-3.777, -0.727, -0.257], [-5.036, 1.454, -0.257], [-2.518, 1.454, -0.257], [-3.777, 3.634, -0.257], [-5.036, -2.907, -0.257], [-1.259, 3.634, -0.257], [-1.259, -0.727, -0.257], [-2.518, 0.0, 0.257], [-3.777, 2.18, 0.257], [-1.259, 2.18, 0.257], [-2.518, 4.361, 0.257], [-3.777, -2.18, 0.257], [-5.036, 0.0, 0.257], [-1.259, 6.541, 0.257], [-2.518, 0.0, 1.799], [-3.777, 2.18, 1.799], [-1.259, 2.18, 1.799], [-2.518, 4.361, 1.799], [-3.777, -2.18, 1.799], [-5.036, 0.0, 1.799], [-1.259, 6.541, 1.799], [-1.259, 0.727, 2.313], [-2.518, 2.907, 2.313], [-5.036, -1.454, 2.313], [-1.259, 5.088, 2.313], [-2.518, -1.454, 2.313], [-3.777, 0.727, 2.313], [-5.036, 2.907, 2.313], [-1.259, 0.723, 3.854], [-2.511, 2.904, 3.855], [-5.034, -1.453, 3.85], [-1.257, 5.087, 3.859], [-2.514, -1.455, 3.857], [-3.776, 0.726, 3.852], [-5.031, 2.903, 3.855], [-3.766, 3.626, 4.366], [-5.036, -2.912, 4.359], [-1.252, 3.636, 4.371], [-1.255, -0.728, 4.373], [-3.776, -0.723, 4.362], [-2.52, 1.449, 4.37], [-5.032, 1.451, 4.375], [-3.767, 3.627, 5.904], [-5.04, -2.907, 5.891], [-3.776, -0.72, 5.894], [-1.255, 3.633, 5.915], [-1.256, -0.725, 5.923], [-5.033, 1.45, 5.932], [-2.523, 1.446, 5.917], [-3.773, -2.175, 6.358], [-1.27, 2.179, 6.41], [-2.506, 4.36, 6.432], [-6.287, 2.189, 6.434], [-3.776, 2.172, 6.45], [-2.523, -0.01, 6.434], [-5.027, -0.007, 6.448], [-3.774, -2.164, 7.831], [-1.277, 2.156, 7.936], [-2.506, 4.363, 7.983], [-0.01, 0.04, 8.007], [-2.511, -0.008, 8.0], [-5.022, -0.019, 8.033], [-3.768, 2.183, 8.037], [-5.023, 2.991, 8.425], [-5.04, -1.532, 8.44], [-1.289, 0.738, 8.483], [-2.534, -1.488, 8.447], [-1.234, 5.118, 8.497], [-2.498, 2.911, 8.524], [-3.747, 0.686, 8.582], [-3.759, -2.874, 9.853], [-4.947, -2.038, 9.855], [-2.715, -1.83, 9.875], [-1.099, 5.148, 9.934], [-2.45, 2.825, 9.969], [-3.578, 0.565, 10.059], [-0.445, -0.423, 10.68], [-1.581, 1.209, 10.854], [-4.695, 1.945, 11.216], [-3.937, -0.975, 11.458], [-2.273, 4.278, 11.435], [-2.847, 2.282, 14.005], [-4.663, -3.059, 14.056], [-5.297, 0.144, 14.049], [-2.246, -0.859, 14.096], [-4.097, -1.271, 16.601], [-1.562, 0.946, 16.535], [-4.717, 2.033, 16.562], [-2.213, 4.159, 16.545], [-5.352, 0.244, 19.123], [-2.821, 2.404, 19.12], [-4.725, -3.074, 19.13], [-2.196, -0.885, 19.073], [-4.13, -1.238, 21.625], [-1.592, 0.874, 21.602], [-4.712, 2.013, 21.653], [-2.191, 4.185, 21.685]]}}], "notes_on_the_results": {"notes": ["in cell 1 some or most of the terminating atoms have left the carbon, so the face is no longer as it's named"]}, "run_times": ["structure search with the learned potential PET-MAD (182 atoms): 1,366 s on 16 vCPUs (AMD EPYC).", "r²SCAN relaxation in our DFT code (182 atoms): 250 s on 16 vCPUs (AMD EPYC).", "r²SCAN single point in our DFT code (182 atoms): 875 s on 16 vCPUs (AMD EPYC)."]}